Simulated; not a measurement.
{"formula": "Zn2Sn2AsP3", "space_group": "C2", "property": "point defect", "of": {"defect": "Sn vacancy"}, "method": {"name": "r²SCAN supercell at one k-point, searched from several starting structures in PBEsol, corrected for its size, and set against HSE06's band edges", "program": "VASP 6.6.1, with our DFT code for the band edges and the permittivity, and pydefect 0.10.1 for the correction"}, "notes": ["Charges from +2 to −4 were calculated, in a supercell of 48 atoms whose images lie 10.7 Å apart. There, at one mean-value k-point, away from Γ, VASP relaxed 57 defect structures with PBEsol, and then, with r²SCAN, the best at each charge that the defect held. A relaxation stops, often at its first step in the second functional, once it is predicted to gain under 4 meV more in the first or 8 meV in the second, and that gain is counted. One that runs out of steps may have up to 50 meV left. The size correction (after Kumagai and Oba) uses a static permittivity of 13.2 to 13.7 by axis."], "caution": "Some of these results are doubtful; see the notes after them.", "structure": {"cell": {"a": 12.781, "b": 5.695, "c": 5.71, "beta": 116.55}, "sites": [["Zn", "4c", 0.1293, 0, 0.8695], ["Sn", "4c", 0.1256, 0.512, 0.379], ["As", "2a", 0, 0.229, 0], ["P", "2b", 0, 0.7797, 0.5], ["P", "4c", 0.2501, 0.2582, 0.7693]], "relaxed_in": "r²SCAN", "starting_structure": "a calculated one from the Open Quantum Materials Database"}, "values": {"host_band_gap_eV": 1.39, "stable_charges": [2, 0], "further_charges_may_be_stable": true, "transition_levels": [{"charges": "+2/0", "above_valence_band_eV": 0.1, "below_conduction_band_eV": 1.29}], "formation_energy_with_fermi_level_at_valence_band_top_eV": {"+2": 1.65, "+1": 1.82, "0": 1.85, "-1": 3.65, "-2": 4.97, "-3": 6.42, "-4": 7.87}, "formation_energy_with_fermi_level_in_mid_gap_eV": 1.85, "growth_for_these_energies": {"favours_the_defect": "most", "chemical_potentials_from_elements_at_0_K_eV": {"Sn": -0.1}, "in_equilibrium_with": ["solid ZnSnP₂ from the Materials Project", "solid ZnP₂ from the Materials Project"]}, "opposite_growth": {"chemical_potentials_from_elements_at_0_K_eV": {"Sn": 0.0}, "in_equilibrium_with": ["elemental Sn"], "adds_to_formation_energy_eV": 0.1}, "capture_of_a_carrier": {"charge_before": 2, "captures": "electron", "zero_phonon_line_eV": 1.23, "relaxation_energy_eV": 0.5, "mean_phonon_energy_meV": null, "huang_rhys_factor": null, "classical_barrier_to_nonradiative_capture_eV": null, "emission_peak_if_radiative_eV": 0.72, "emission_width_at_300_K_eV": 0.39}}, "ground_state": {"method": "r²SCAN", "program": "our DFT code", "energy_above_hull_meV_per_atom": 3, "magnetic_order": "none"}, "notes_on_the_results": {"notes": ["Aligned by the mean electrostatic potential, HSE06's valence-band top lies 0.24 eV below r²SCAN's, and its conduction-band bottom 0.16 eV above r²SCAN's, whose gap is 0.99 eV with the supercell's settings. These values leave out spin–orbit coupling, which narrows the ground state's gap by 0.04 eV. Unless it is said below, a deep level stays put while those edges move, so its depth changes by that edge's shift.", "The level (+2/0) takes more than one electron at once, but there the charge +1 lies 0.07 eV higher, so near that a negative U isn't shown. No negative state was found to be stable in the gap (though the crossing (0/−2) lies only 0.17 eV inside the conduction band).", "At a charge of 0, one As atom nearby moves 2.5 Å, into the empty site, and then has 3 P at 2.41 Å. At a charge of +2, one P atom nearby moves 2.5 Å, into the empty site, and then has 2 P at 2.24 Å and 1 As at 2.39 Å.", "At a charge of −2 it or the atoms near it can rearrange, but the best such structure that was found misses being stable by 0.33 eV where it comes nearest: one P atom nearby moves 2.1 Å, into the empty site, and then has 2 P at 2.26 Å and 1 Zn at 2.47 Å.", "These energies put the crystal 3 meV per atom above its competing phases of other formulas, which is within the functional's error, so it is taken as level with them, which narrows the chemical potentials' range or fixes them.", "At a charge of +2 the defect can capture an electron from the conduction-band bottom, which frees 1.23 eV. The atoms then rearrange, by 24.6 amu^½ Å in mass-weighted distance, and give 0.50 eV to phonons, so the emission peaks at 0.72 eV. An atom moves by 1.5 Å or more, so that distance is too long if a like site lies nearer. By the forces that set off that motion, the phonons' mean energy is 16 meV, and so the Huang–Rhys factor is 31. That makes the band 0.21 eV wide at half its height in the cold, and 0.39 eV at 300 K. The two states' parabolas cross 0.26 eV up, which is the classical barrier to capture without light. Any error in HSE06's gap passes into these energies. This capture is at the level (+2/+1), 0.17 eV above the valence-band top and 1.23 eV below the conduction-band bottom. That isn't among the levels above, since the state at a charge of +1 misses being stable by 0.07 eV where it comes nearest. In that state, with one unpaired electron and 32% of the atoms' spin on one Sn and one P, one As atom nearby moves 2.5 Å, into the empty site, and then has 3 P at 2.38 to 2.42 Å. One pair of parabolas doesn't describe so long a move, so the phonons' energy, the Huang–Rhys factor and the barrier can't be trusted. In our tests in GaN, this method's emission peaks were 0.15 to 0.9 eV too low.", "At a charge of −2 or above, the vacancy's holes can bond the anions around it in many ways. So further starting structures brought those anions together, or moved one towards the empty site. The most promising new structures, if any, were also relaxed in r²SCAN, and count where it finds them clearly lower. A still lower one isn't ruled out. That near the valence-band top, and at so high a charge, (+2/0) may not lie in the gap at all, given the error of the correction for the cell's size.", "The size correction reaches 3.4 eV, so the energy at a charge of −3 and −4 is less sure. The level (+2/0) lies inside r²SCAN's own valence band, and would leave the gap if it moved with that edge to HSE06's. At a charge of 0 it has in effect become As on Sn's site beside a vacancy of As. At a charge of +2 it has in effect become P on Sn's site beside a vacancy of P. No barrier to that change was calculated, so a plain vacancy may persist, with other levels. Only the nearest neighbours are listed, so longer bonds may be left out.", "The remaining notes are on the crystal's structure and ground state.", "At its size, the gap in r²SCAN is typically 20 to 40% too narrow, by our tests, and can be under half the real one."], "on_the_method": {"known_error": "This sort of defect wasn't checked systematically, but donors' levels deeper than 0.1 eV were 0.4 eV from measured ones on average, and anion vacancies' 0.6 eV; formation energies were 0.5 eV off for Schottky and Frenkel pairs, nearly all in halides, and a like calculation of neutral oxygen vacancies was 0.8 eV off."}}, "run_times": {"this_property": ["Our DFT code, r²SCAN single point (8 atoms, 48 k-points): 13 s on 4 vCPUs (Intel Xeon Platinum 8488C).", "Our DFT code, HSE06 single point with band energies (8 atoms, 75 k-points, bands at 3 k-points): 86 s on 16 vCPUs (Intel Xeon).", "Our DFT code, r²SCAN single point with band energies (8 atoms, 5×5×5 k-mesh, bands at 4 k-points): 14 s on 4 vCPUs (Intel Xeon).", "Our DFT code, r²SCAN DFPT Γ-point phonons, permittivity and Born charges with their ground state (8 atoms, 128 k-points, 9×9×9 k-mesh for the density and further k-points of its own for the field's response): 2.2 min on 16 vCPUs (AMD EPYC).", "pydefect, finite-size charge corrections, 55 runs: 2 to 4 s each on 4 vCPUs, summing to 2.2 min.", "Its runs, timed or not, include those on the perfect crystal, and any on an element, but not those behind its hull of competing phases."]}}